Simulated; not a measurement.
{"formula": "ThAu2", "space_group": "P6/mmm", "property": "electric field gradients and quadrupole couplings", "method": {"name": "r²SCAN", "program": "dft", "known_error": "These runs use's own PAW data, which differ from the ground state's."}, "notes": ["The gradients are for atoms at rest. Vzz is the tensor's principal value of largest size. A coupling is the size of eQVzz/h, for the isotope's tabulated quadrupole moment Q (Stone, IAEA, INDC(NDS)-0833, 2021).", "Spin–orbit coupling is left out, which can move the gradients at and beside Th and Au. In our tests it moved some heavy elements' by next to nothing, and Bi's in Bi₂Se₃ by over half.", "We haven't compared a gradient at Th with measurement, so the known error doesn't cover it."], "caution": "Some of these results are doubtful; see the notes after them.", "structure": {"cell": {"a": 4.78, "c": 3.449}, "sites": [["Th", "1a", 0, 0, 0], ["Au", "2d", "1/3", "2/3", 0.5]], "relaxed_in": "r²SCAN", "starting_structure": "a measured one from the Crystallography Open Database"}, "values": {"sites": {"Th": {"Vzz_1e21_V_per_m2": 31.7, "asymmetry": 0.0, "isotope": "229Th", "quadrupole_coupling_size_MHz": 2382, "highest_NQR_line_MHz": 715}, "Au": {"Vzz_1e21_V_per_m2": 43.1, "asymmetry": 0.0, "Vzz_axis": "along c", "isotope": "197Au", "quadrupole_coupling_size_MHz": 570, "highest_NQR_line_MHz": 285}}}, "ground_state": {"method": "r²SCAN", "program": "dft", "energy_above_hull_meV_per_atom": 0, "magnetic_order": "none"}, "notes_on_the_results": {"notes": ["By Löwdin's projections in the DFT code, Au's d orbitals hold 9.57 electrons, and dxy + dx²−y² − (dxz + dyz)/2 − dz² is −0.04, with z along the axis of Vzz. These counts move charge from anions to cations, so they compare only between sites with like neighbours, and to about 0.03 electron. A positive imbalance makes Vzz more positive, but uneven p orbitals, which aren't counted, often outweigh it.", "The gradient at Au is less sure than the known error says. Those of linear gold(I) were 11 to 38% too small, and those of square-planar gold(III) up to 1.9 mm/s off, most of all where the measured one is near zero.", "At Th, a coarser mesh of k-points may change the gradient by up to a quarter, or by 0.04 × 10²¹ V/m² where it is small."]}, "run_times": {"this_property": ["r²SCAN single point with electric field gradients (3 atoms, 18,432 k-points): 86 s on 4 vCPUs (Intel Xeon).", "r²SCAN single point with electric field gradients on a coarser k-mesh as a check (3 atoms, 6,936 k-points): 34 s on 4 vCPUs (Intel Xeon).", "r²SCAN single point (3 atoms, 3,724 k-points, spin-polarised): 49 s on 4 vCPUs (AMD EPYC).", "Together these used 11 vCPU-minutes."]}}